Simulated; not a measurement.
{"material": "monolayer arsenene on Sb(0001)", "family": "contacts to monolayer semiconductors", "design": {"channel": "arsenene", "contact": "Sb", "face": null}, "system": "monolayer arsenene on Sb(0001)", "channel": "arsenene", "contact": "Sb", "contact_structure": "arsenic type", "contact_face": "(0001)", "method": "One unstrained sheet on a slab of the contact, relaxed in r²SCAN+rVV10 by our DFT code, with 0.1 eV of Gaussian smearing, from a structure that the learned potential PET-MAD had chosen and relaxed. The free sheet's HSE06 band edges, with spin–orbit shifts from r²SCAN in VASP, are placed by the electrostatic potential at the sheet's innermost atoms. The values are the cells' weighted mean.", "check_against_measurements": {"summary": "Against published spectra of 18 monolayers on clean conductors (such as those of Bruix et al.), hole barriers were 0.20 eV off (root mean square, and 0.64 at worst), and the change from one channel to another 0.13 eV off, while three monolayer transistors' electron barriers (Xing et al. and Liu et al.) were 0.16 to 0.63 eV under the calculated ones. The change from one contact to another is much less sure: in those spectra it was 0.23 eV off, no better than predicting no change (0.20), and in devices, mostly of thicker flakes that were calculated as one sheet, it was 0.34 eV off against 0.42, a gain that rests on one laboratory's series, with only 5 of 14 large calculated changes measured at half their size or more. One more measured contact gave no result, as its relaxation didn't settle. A later comparison, with one spectrum each of MoSSe, WSSe, PtTe₂, phosphorene, arsenene and PbI₂ (such as that of Sakano et al.), was worse: their hole barriers were 0.38 eV off (0.73 for phosphorene), and a change of channel 0.41 eV, against 0.73 for predicting none. Beyond those, only the dichalcogenides of Mo and W, PtSe₂, InSe and GaSe were compared. The other properties, the metallic compounds and most of the other contacts weren't.", "properties": {"electron barrier": {"bar": "missed, with an error of 0.23 eV in a change of contact in spectra, against 0.20 for predicting no change, though it met the bar in devices and, over all the spectra, for a change of channel", "least_change_taken_as_resolved": "0.45 eV"}, "hole barrier": {"bar": "missed, with an error of 0.23 eV in a change of contact in spectra, against 0.20 for predicting no change, though it met the bar in devices and, over all the spectra, for a change of channel", "least_change_taken_as_resolved": "0.45 eV"}}, "failed": {"a barrier's change between two contacts, against spectra": "an error in a change of 0.23 eV, against a bar of 0.40 and 0.20 for predicting no change, though it beat that against devices"}}, "limits": "This is an ideal, clean and static contact to an undoped sheet, unlike a metal that is evaporated straight onto one. The free sheet's edges are moved rigidly, which leaves out the contact's screening of the gap and the mixing of their states. Barriers read from transistors can be far lower. Only pure Fe, Co and Ni have spin, and no charge density wave is looked for, though a contact's free top layer can relax into one. The sheet can shift one thin slab's work function by up to about 0.3 eV.", "definitions": "The electron barrier is the sheet's conduction edge less the Fermi level, and the hole barrier the Fermi level less its valence edge. The spacing is between the two facing planes of atoms. The work of separation parts the two without letting either relax.", "free_sheet": {"structure": "buckled honeycomb", "lattice_A": [3.559, 3.559], "ionisation_energy_eV": 5.683, "electron_affinity_eV": 3.578}, "values": {"electron_barrier_eV": 0.558, "hole_barrier_eV": 1.547, "work_function_of_slab_underside_eV": 4.178, "vacuum_level_change_on_adding_sheet_eV": -0.029, "rigid_work_of_separation_J_per_m2": 0.248, "spacing_between_outer_planes_A": 3.341}, "cells": [{"contact_thickness": "6 planes", "contact_strains": [-0.0115, -0.0115], "area_A2": 142.64, "weight": 0.5, "values": {"electron_barrier_eV": 0.544, "hole_barrier_eV": 1.561, "work_function_of_slab_underside_eV": 4.162, "vacuum_level_change_on_adding_sheet_eV": -0.026, "rigid_work_of_separation_J_per_m2": 0.244, "spacing_between_outer_planes_A": 3.365}, "largest_force_eV_per_A": 0.037, "structure_from_learned_potential": {"cell_A": [[-3.559, 12.33, 0.0], [-8.899, -9.248, 0.0], [0.0, 0.0, 28.357]], "symbols": ["As", "As", "As", "As", "As", "As", "As", "As", "As", "As", "As", "As", "As", "As", "As", "As", "As", "As", "As", "As", "As", "As", "As", "As", "As", "As", "Sb", "Sb", "Sb", "Sb", "Sb", "Sb", "Sb", "Sb", "Sb", "Sb", "Sb", "Sb", "Sb", "Sb", "Sb", "Sb", "Sb", "Sb", "Sb", "Sb", "Sb", "Sb", "Sb", "Sb", "Sb", "Sb", "Sb", "Sb", "Sb", "Sb", "Sb", "Sb", "Sb", "Sb", "Sb", "Sb", "Sb", "Sb", "Sb", "Sb", "Sb", "Sb", "Sb", "Sb", "Sb", "Sb", "Sb", "Sb", "Sb", "Sb", "Sb", "Sb", "Sb", "Sb"], "positions_A": [[-11.275, 1.183, 19.583], [-9.529, 2.179, 21.027], [-13.143, 4.314, 19.732], [-11.264, 5.308, 20.982], [-14.914, 7.301, 19.775], [-13.054, 8.374, 21.002], [-9.504, 4.216, 19.614], [-7.777, 5.288, 21.033], [-11.287, 7.357, 19.587], [-9.489, 8.323, 21.001], [-13.026, 10.416, 19.605], [-11.296, 11.373, 21.116], [-7.705, 7.32, 19.603], [-5.938, 8.363, 20.991], [-9.416, 10.464, 19.78], [-7.682, 11.404, 21.288], [-11.194, 13.469, 19.821], [-9.551, 14.523, 21.357], [-4.187, 7.306, 19.597], [-2.389, 8.357, 20.938], [-5.963, 10.499, 19.736], [-4.106, 11.464, 21.044], [-7.737, 13.518, 20.011], [-5.907, 14.576, 21.283], [-9.515, 16.48, 19.824], [-7.766, 17.664, 21.114], [-2.377, 8.215, 16.409], [-5.33, 5.156, 16.388], [-1.153, 4.104, 16.381], [-8.33, 2.08, 16.389], [-4.154, 1.014, 16.379], [0.01, -0.02, 16.39], [-7.146, -2.068, 16.386], [-6.544, 9.218, 16.388], [-9.499, 6.168, 16.372], [-10.096, 3.77, 14.84], [-4.16, 9.913, 14.869], [-8.914, -0.336, 14.869], [-7.121, 6.837, 14.841], [-2.953, 5.821, 14.867], [-7.708, -4.453, 14.83], [-5.936, 2.744, 14.874], [-1.774, 1.698, 14.866], [-4.759, -1.385, 14.866], [-10.678, 1.37, 12.48], [-4.746, 7.535, 12.48], [-9.492, -2.74, 12.48], [-7.712, 4.453, 12.48], [-3.559, 3.425, 12.48], [-8.305, -6.85, 12.48], [-6.526, 0.342, 12.48], [-2.373, -0.685, 12.48], [-5.339, -3.768, 12.48], [-5.932, -6.165, 10.953], [-8.898, -9.248, 10.953], [-8.305, 2.055, 10.953], [-2.966, -3.082, 10.953], [-11.272, -1.028, 10.953], [-7.119, -2.055, 10.953], [-5.339, 5.138, 10.953], [-10.085, -5.138, 10.953], [-4.153, 1.028, 10.953], [-10.085, 3.768, 8.526], [-4.153, 9.933, 8.526], [-8.898, -0.342, 8.526], [-7.119, 6.85, 8.526], [-2.966, 5.823, 8.526], [-7.712, -4.453, 8.526], [-5.932, 2.74, 8.526], [-1.78, 1.712, 8.526], [-4.746, -1.37, 8.526], [-5.339, -3.768, 7.0], [-8.305, -6.85, 7.0], [-7.712, 4.453, 7.0], [-2.373, -0.685, 7.0], [-10.678, 1.37, 7.0], [-6.526, 0.342, 7.0], [-4.746, 7.535, 7.0], [-9.492, -2.74, 7.0], [-3.559, 3.425, 7.0]]}, "structure_after_dft": {"cell_A": [[-3.559, 12.33, 0.0], [-8.899, -9.248, 0.0], [0.0, 0.0, 28.357]], "symbols": ["As", "As", "As", "As", "As", "As", "As", "As", "As", "As", "As", "As", "As", "As", "As", "As", "As", "As", "As", "As", "As", "As", "As", "As", "As", "As", "Sb", "Sb", "Sb", "Sb", "Sb", "Sb", "Sb", "Sb", "Sb", "Sb", "Sb", "Sb", "Sb", "Sb", "Sb", "Sb", "Sb", "Sb", "Sb", "Sb", "Sb", "Sb", "Sb", "Sb", "Sb", "Sb", "Sb", "Sb", "Sb", "Sb", "Sb", "Sb", "Sb", "Sb", "Sb", "Sb", "Sb", "Sb", "Sb", "Sb", "Sb", "Sb", "Sb", "Sb", "Sb", "Sb", "Sb", "Sb", "Sb", "Sb", "Sb", "Sb", "Sb", "Sb"], "positions_A": [[-11.284, 1.176, 19.584], [-9.541, 2.197, 21.008], [-13.174, 4.29, 19.732], [-11.254, 5.311, 20.897], [-14.917, 7.277, 19.792], [-13.034, 8.37, 20.964], [-9.498, 4.199, 19.546], [-7.788, 5.296, 20.96], [-11.301, 7.359, 19.507], [-9.493, 8.309, 20.917], [-13.027, 10.427, 19.599], [-11.306, 11.369, 21.118], [-7.692, 7.327, 19.536], [-5.945, 8.343, 20.969], [-9.419, 10.497, 19.777], [-7.69, 11.381, 21.32], [-11.185, 13.48, 19.85], [-9.565, 14.538, 21.395], [-4.177, 7.296, 19.598], [-2.387, 8.355, 20.939], [-5.977, 10.503, 19.763], [-4.1, 11.452, 21.052], [-7.742, 13.518, 20.082], [-5.885, 14.576, 21.312], [-9.489, 16.463, 19.832], [-7.758, 17.668, 21.121], [-2.372, 8.223, 16.352], [-5.331, 5.15, 16.355], [-1.152, 4.112, 16.337], [-8.332, 2.075, 16.345], [-4.147, 1.016, 16.352], [0.012, -0.009, 16.341], [-7.137, -2.071, 16.34], [-6.529, 9.216, 16.34], [-9.493, 6.169, 16.324], [-10.093, 3.772, 14.787], [-4.155, 9.924, 14.813], [-8.904, -0.335, 14.817], [-7.112, 6.836, 14.791], [-2.955, 5.823, 14.82], [-7.705, -4.451, 14.776], [-5.933, 2.742, 14.835], [-1.774, 1.709, 14.818], [-4.749, -1.381, 14.822], [-10.678, 1.37, 12.464], [-4.746, 7.535, 12.464], [-9.492, -2.74, 12.464], [-7.712, 4.453, 12.464], [-3.559, 3.425, 12.464], [-8.305, -6.85, 12.464], [-6.526, 0.342, 12.464], [-2.373, -0.685, 12.464], [-5.339, -3.768, 12.464], [-5.932, -6.165, 10.945], [-8.898, -9.248, 10.945], [-8.305, 2.055, 10.945], [-2.966, -3.082, 10.945], [-11.272, -1.028, 10.945], [-7.119, -2.055, 10.945], [-5.339, 5.138, 10.945], [-10.085, -5.138, 10.945], [-4.153, 1.028, 10.945], [-10.085, 3.768, 8.605], [-4.153, 9.933, 8.605], [-8.898, -0.342, 8.605], [-7.119, 6.85, 8.605], [-2.966, 5.823, 8.605], [-7.712, -4.453, 8.605], [-5.932, 2.74, 8.605], [-1.78, 1.712, 8.605], [-4.746, -1.37, 8.605], [-5.339, -3.768, 7.076], [-8.305, -6.85, 7.076], [-7.712, 4.453, 7.076], [-2.373, -0.685, 7.076], [-10.678, 1.37, 7.076], [-6.526, 0.342, 7.076], [-4.746, 7.535, 7.076], [-9.492, -2.74, 7.076], [-3.559, 3.425, 7.076]]}}, {"contact_thickness": "8 planes", "contact_strains": [-0.0115, -0.0115], "area_A2": 142.64, "weight": 0.5, "values": {"electron_barrier_eV": 0.571, "hole_barrier_eV": 1.534, "work_function_of_slab_underside_eV": 4.194, "vacuum_level_change_on_adding_sheet_eV": -0.032, "rigid_work_of_separation_J_per_m2": 0.253, "spacing_between_outer_planes_A": 3.317}, "largest_force_eV_per_A": 0.005, "structure_from_learned_potential": {"cell_A": [[-3.559, 12.33, 0.0], [-8.899, -9.248, 0.0], [0.0, 0.0, 32.304]], "symbols": ["As", "As", "As", "As", "As", "As", "As", "As", "As", "As", "As", "As", "As", "As", "As", "As", "As", "As", "As", "As", "As", "As", "As", "As", "As", "As", "Sb", "Sb", "Sb", "Sb", "Sb", "Sb", "Sb", "Sb", "Sb", "Sb", "Sb", "Sb", "Sb", "Sb", "Sb", "Sb", "Sb", "Sb", "Sb", "Sb", "Sb", "Sb", "Sb", "Sb", "Sb", "Sb", "Sb", "Sb", "Sb", "Sb", "Sb", "Sb", "Sb", "Sb", "Sb", "Sb", "Sb", "Sb", "Sb", "Sb", "Sb", "Sb", "Sb", "Sb", "Sb", "Sb", "Sb", "Sb", "Sb", "Sb", "Sb", "Sb", "Sb", "Sb", "Sb", "Sb", "Sb", "Sb", "Sb", "Sb", "Sb", "Sb", "Sb", "Sb", "Sb", "Sb", "Sb", "Sb", "Sb", "Sb", "Sb", "Sb"], "positions_A": [[-11.949, -6.313, 23.503], [-10.144, -5.276, 24.841], [-13.73, -3.13, 23.767], [-11.86, -2.175, 25.059], [-15.481, -0.162, 23.976], [-13.688, 0.944, 25.265], [-10.18, -3.182, 23.518], [-8.38, -2.193, 24.895], [-12.027, -0.089, 23.733], [-10.114, 0.923, 24.912], [-13.772, 2.867, 23.69], [-11.932, 3.985, 24.91], [-8.39, -0.154, 23.482], [-6.628, 0.888, 24.879], [-10.158, 2.966, 23.509], [-8.357, 3.916, 24.93], [-11.898, 6.017, 23.496], [-10.178, 6.991, 25.006], [-4.811, -0.252, 23.657], [-3.08, 0.928, 24.977], [-6.554, 2.961, 23.518], [-4.789, 3.948, 24.951], [-8.264, 6.069, 23.735], [-6.574, 7.002, 25.304], [-10.068, 9.066, 23.674], [-8.438, 10.137, 25.214], [-2.354, 8.199, 20.322], [-5.358, 5.101, 20.324], [-1.189, 4.101, 20.34], [-8.31, 2.046, 20.298], [-4.153, 1.04, 20.317], [0.028, -0.004, 20.325], [-7.137, -2.03, 20.312], [-6.53, 9.253, 20.331], [-9.522, 6.157, 20.321], [-10.085, 3.767, 18.768], [-4.149, 9.921, 18.808], [-8.909, -0.347, 18.759], [-7.129, 6.846, 18.812], [-2.974, 5.802, 18.803], [-7.727, -4.449, 18.795], [-5.935, 2.728, 18.766], [-1.77, 1.707, 18.799], [-4.746, -1.369, 18.795], [-10.678, 1.37, 16.439], [-4.746, 7.535, 16.439], [-9.492, -2.74, 16.439], [-7.712, 4.453, 16.439], [-3.559, 3.425, 16.439], [-8.305, -6.85, 16.439], [-6.526, 0.342, 16.439], [-2.373, -0.685, 16.439], [-5.339, -3.768, 16.439], [-5.932, -6.165, 14.915], [-8.898, -9.248, 14.915], [-8.305, 2.055, 14.915], [-2.966, -3.082, 14.915], [-11.272, -1.028, 14.915], [-7.119, -2.055, 14.915], [-5.339, 5.138, 14.915], [-10.085, -5.138, 14.915], [-4.153, 1.028, 14.915], [-10.085, 3.768, 12.465], [-4.153, 9.933, 12.465], [-8.898, -0.342, 12.465], [-7.119, 6.85, 12.465], [-2.966, 5.823, 12.465], [-7.712, -4.453, 12.465], [-5.932, 2.74, 12.465], [-1.78, 1.712, 12.465], [-4.746, -1.37, 12.465], [-5.339, -3.768, 10.938], [-8.305, -6.85, 10.938], [-7.712, 4.453, 10.938], [-2.373, -0.685, 10.938], [-10.678, 1.37, 10.938], [-6.526, 0.342, 10.938], [-4.746, 7.535, 10.938], [-9.492, -2.74, 10.938], [-3.559, 3.425, 10.938], [-5.932, -6.165, 8.529], [-8.898, -9.248, 8.529], [-8.305, 2.055, 8.529], [-2.966, -3.082, 8.529], [-11.272, -1.028, 8.529], [-7.119, -2.055, 8.529], [-5.339, 5.138, 8.529], [-10.085, -5.138, 8.529], [-4.153, 1.028, 8.529], [-4.746, -1.37, 7.0], [-7.712, -4.453, 7.0], [-7.119, 6.85, 7.0], [-1.78, 1.712, 7.0], [-10.085, 3.768, 7.0], [-5.932, 2.74, 7.0], [-4.153, 9.933, 7.0], [-8.898, -0.342, 7.0], [-2.966, 5.823, 7.0]]}, "structure_after_dft": {"cell_A": [[-3.559, 12.33, 0.0], [-8.899, -9.248, 0.0], [0.0, 0.0, 32.304]], "symbols": ["As", "As", "As", "As", "As", "As", "As", "As", "As", "As", "As", "As", "As", "As", "As", "As", "As", "As", "As", "As", "As", "As", "As", "As", "As", "As", "Sb", "Sb", "Sb", "Sb", "Sb", "Sb", "Sb", "Sb", "Sb", "Sb", "Sb", "Sb", "Sb", "Sb", "Sb", "Sb", "Sb", "Sb", "Sb", "Sb", "Sb", "Sb", "Sb", "Sb", "Sb", "Sb", "Sb", "Sb", "Sb", "Sb", "Sb", "Sb", "Sb", "Sb", "Sb", "Sb", "Sb", "Sb", "Sb", "Sb", "Sb", "Sb", "Sb", "Sb", "Sb", "Sb", "Sb", "Sb", "Sb", "Sb", "Sb", "Sb", "Sb", "Sb", "Sb", "Sb", "Sb", "Sb", "Sb", "Sb", "Sb", "Sb", "Sb", "Sb", "Sb", "Sb", "Sb", "Sb", "Sb", "Sb", "Sb", "Sb"], "positions_A": [[-11.937, -6.313, 23.45], [-10.145, -5.28, 24.805], [-13.739, -3.127, 23.733], [-11.852, -2.184, 25.014], [-15.483, -0.165, 23.976], [-13.675, 0.95, 25.232], [-10.19, -3.196, 23.471], [-8.387, -2.177, 24.814], [-12.05, -0.109, 23.682], [-10.105, 0.925, 24.791], [-13.77, 2.857, 23.652], [-11.917, 3.982, 24.841], [-8.397, -0.168, 23.358], [-6.636, 0.892, 24.738], [-10.175, 2.968, 23.397], [-8.355, 3.904, 24.802], [-11.904, 6.025, 23.452], [-10.186, 6.989, 24.96], [-4.788, -0.263, 23.582], [-3.083, 0.934, 24.918], [-6.548, 2.972, 23.389], [-4.801, 3.927, 24.87], [-8.269, 6.097, 23.678], [-6.58, 6.981, 25.272], [-10.064, 9.067, 23.633], [-8.456, 10.156, 25.17], [-2.346, 8.208, 20.258], [-5.349, 5.102, 20.259], [-1.189, 4.106, 20.264], [-8.306, 2.048, 20.237], [-4.154, 1.044, 20.253], [0.029, 0.013, 20.257], [-7.137, -2.027, 20.25], [-6.526, 9.258, 20.271], [-9.516, 6.159, 20.262], [-10.078, 3.774, 18.704], [-4.143, 9.932, 18.748], [-8.904, -0.34, 18.692], [-7.124, 6.849, 18.753], [-2.972, 5.813, 18.735], [-7.721, -4.444, 18.732], [-5.934, 2.732, 18.699], [-1.771, 1.713, 18.728], [-4.745, -1.364, 18.733], [-10.678, 1.37, 16.385], [-4.746, 7.535, 16.385], [-9.492, -2.74, 16.385], [-7.712, 4.453, 16.385], [-3.559, 3.425, 16.385], [-8.305, -6.85, 16.385], [-6.526, 0.342, 16.385], [-2.373, -0.685, 16.385], [-5.339, -3.768, 16.385], [-5.932, -6.165, 14.861], [-8.898, -9.248, 14.861], [-8.305, 2.055, 14.861], [-2.966, -3.082, 14.861], [-11.272, -1.028, 14.861], [-7.119, -2.055, 14.861], [-5.339, 5.138, 14.861], [-10.085, -5.138, 14.861], [-4.153, 1.028, 14.861], [-10.085, 3.768, 12.539], [-4.153, 9.933, 12.539], [-8.898, -0.342, 12.539], [-7.119, 6.85, 12.539], [-2.966, 5.823, 12.539], [-7.712, -4.453, 12.539], [-5.932, 2.74, 12.539], [-1.78, 1.712, 12.539], [-4.746, -1.37, 12.539], [-5.339, -3.768, 11.017], [-8.305, -6.85, 11.017], [-7.712, 4.453, 11.017], [-2.373, -0.685, 11.017], [-10.678, 1.37, 11.017], [-6.526, 0.342, 11.017], [-4.746, 7.535, 11.017], [-9.492, -2.74, 11.017], [-3.559, 3.425, 11.017], [-5.932, -6.165, 8.67], [-8.898, -9.248, 8.67], [-8.305, 2.055, 8.67], [-2.966, -3.082, 8.67], [-11.272, -1.028, 8.67], [-7.119, -2.055, 8.67], [-5.339, 5.138, 8.67], [-10.085, -5.138, 8.67], [-4.153, 1.028, 8.67], [-4.746, -1.37, 7.142], [-7.712, -4.453, 7.142], [-7.119, 6.85, 7.142], [-1.78, 1.712, 7.142], [-10.085, 3.768, 7.142], [-5.932, 2.74, 7.142], [-4.153, 9.933, 7.142], [-8.898, -0.342, 7.142], [-2.966, 5.823, 7.142]]}}], "notes_on_the_results": {"notes": ["in the first cell, the atoms of the sheet's lowest plane lie from 3.16 to 3.74 Å over the contact's top plane, and the barriers are means over places that differ by up to 0.04 eV", "in the second cell, the atoms of the sheet's lowest plane lie from 3.10 to 3.72 Å over the contact's top plane, and the barriers are means over places that differ by up to 0.05 eV"]}, "run_times": ["starting structure from the learned potential PET-MAD, 2 runs (80 to 98 atoms): 30 to 35 s each on 16 vCPUs (AMD EPYC).", "r²SCAN+rVV10 relaxation in our DFT code (80 atoms): 868 s on 16 vCPUs (Intel Xeon).", "r²SCAN+rVV10 single point in our DFT code, 2 runs (80 to 98 atoms): 121 to 205 s each on 60 vCPUs (AMD EPYC).", "r²SCAN+rVV10 single points on the whole and its two parts in our DFT code (80 atoms): 148 s on 16 vCPUs (AMD EPYC).", "r²SCAN+rVV10 relaxation in our DFT code (98 atoms): 1,411 s on 60 vCPUs (Intel Xeon).", "r²SCAN+rVV10 single points on the whole and its two parts in our DFT code (98 atoms): 188 s on 60 vCPUs (Intel Xeon)."]}